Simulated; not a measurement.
{"fragment": "Ru(CH3CH)Cp(CO)2", "formula": "RuC9H9O2", "abbreviations": {"Cp": "cyclopentadienyl, C5H5"}, "face": "Ru(0001)", "about": "Part of a network of reactions for the thermal atomic layer deposition of Ru on itself. The slab was cut from the crystal at rev-vdW-DF2's lattice (a = 2.711, c = 4.276 Å), and is 6.4 Å thick, with its lowest 50% of atoms held. In rev-vdW-DF2's tests of this slab with Cl, CO and an adatom, a finer k-mesh than the energies' moved an energy of adsorption by up to 0.01 eV (0.5%), a wider cell (where the site was the same) by 0.01 eV (0.6%), and more held layers by 0.07 eV (3.3%), where the percentages are of those energies' mean size.", "method": "Plane-wave PAW DFT. rev-vdW-DF2 made the structures and vibrations, from starts that learned potentials proposed, and r²SCAN+rVV10, optB88-vdW and RPBE are single points on those structures. optB88-vdW is close kin to rev-vdW-DF2, so their agreement shows little, and RPBE has no dispersion, so it binds large fragments too weakly. A star marks what is adsorbed. Each fragment is alone in its cell on a clean face, where a film that grows is crowded and rough. Energies are electronic, with no zero-point energy unless they say so. The slab is Ru100, with its lowest 50 atoms held, in a cell of 1.59 nm² by 25 Å, with a dipole correction. Its k-mesh is 2×2 shifted for structures and 3×3 shifted for energies, which are extrapolated from a Gaussian smearing of 0.2 eV. Each energy had a search for lower electronic states. rev-vdW-DF2's also tested for a magnet, and the other methods have spin only where it found one. Free molecules and solids were relaxed in rev-vdW-DF2 too, in cells and meshes of their own, and each method has one cutoff for them and the slab. Atoms count as bonded within 1.22 times the sum of their covalent radii plus 0.1 Å, and hollows of different stacking aren't told apart. Wavenumbers are with the slab held still, so by the reduced mass the stretch of a bond to one of its atoms is too low, by up to about half where that atom is much the lighter.", "search": "The learned potential PET-MAD relaxed 64 starts, which were made by docking it at random sites. It then tried 32 changes to the lowest. Another learned potential relaxed 96 more starts. DFT relaxed 4 of the proposed structures.", "known_errors": ["Against 9 binding energies of H, O and small molecules on Ru, Rh and Ir, derived from measurements, the mean absolute error was 0.33 eV (29% of the mean size) in rev-vdW-DF2, 0.49 (43%) in r²SCAN+rVV10, 0.33 (29%) in optB88-vdW and 0.29 (25%) in RPBE. In rev-vdW-DF2, all of them were too strong. RPBE's error is mostly that of NH₃ and two alkanes, which it binds too weakly or not at all. In rev-vdW-DF2, 7 differences between them of over 0.2 eV (0.61 on average) were 25% off, and 100% had the right sign. So rev-vdW-DF2 missed our pass mark (0.2 eV and 25%, with differences under 50% off and 85% right in sign). Trends between faces are barely tested. No measured case had a halogen, a precursor or a large ligand, or was on Mo or a compound.", "In all 26 whole reactions that were checked against tabulated enthalpies (of metal halides, carbonyls and RuO₄), all four methods put the way from the gaseous precursor to the film too far uphill, by a mean 1.6 to 1.9 eV a molecule (47% to 57% of the mean size). Their spread doesn't show this error, and how it's shared among the steps is unknown.", "A random 75 early fragments were searched again, about three times as hard and from another seed. In rev-vdW-DF2 that found a state over 0.1 eV lower (3% of a mean formation energy) in 6 of them, by at most 0.8 eV. The larger ones among them had had about 50 to 65 starts on PET-MAD, where later ones have 112."], "first_starts_that_became_something_else_on_PET-MAD": {"Ru(CH3CH)Cp(CO)* + CO*": 18, "RuCp(CO)2* + CH3CH*": 3, "RuCp(CO)* + CH3CH* + CO*": 1, "Ru(CH3CH)(Cp)* + 2 CO*": 1, "others": 2}, "formation_energy_eV": {"reaction": "Ru(solid) + 9 CH4(g) + 2 H2O(g) → Ru(CH3CH)Cp(CO)2* + 15.5 H2(g)", "r²SCAN+rVV10": 9.11, "optB88-vdW": 8.38, "RPBE": 11.87, "signs": "agree"}, "in_rev-vdW-DF2": {"bonded": "Ru to 3 Ru; C to 2 Ru; H to 1 Ru; C to 3 Ru (×2); O to 1 Ru (×2)", "bonds_to_the_slab_Å": {"Ru1–Ru(s)": [2.73, 2.87, 2.87], "C12–Ru(s)": [2.06, 2.26], "H13–Ru(s)": [1.88], "C18–Ru(s)": [2.13, 2.15, 2.28], "O19–Ru(s)": [2.15], "C20–Ru(s)": [2.05, 2.17, 2.2], "O21–Ru(s)": [2.13]}, "own_bonds_Å": {"Ru1–C2": 2.25, "Ru1–C4": 2.27, "C2–C4": 1.42, "Ru1–C6": 2.27, "C4–C6": 1.43, "Ru1–C8": 2.29, "C6–C8": 1.42, "Ru1–C10": 2.27, "C2–C10": 1.44, "C8–C10": 1.42, "Ru1–C12": 2.21, "C12–H13": 1.17, "C12–C14": 1.52, "C14–H16": 1.15, "Ru1–C18": 2.01, "C18–O19": 1.26, "Ru1–C20": 2.07, "C20–O21": 1.27}, "bader_charge_e": -1.15, "bader_charges_e": {"Ru1": 0.71, "C2": -0.1, "C4": -0.08, "C6": -0.08, "C8": -0.07, "C10": -0.1, "C12": -0.39, "C14": -0.01, "C18": 0.34, "O19": -1.06, "C20": 0.29, "O21": -1.06}, "work_function_eV": {"clean": 5.29, "with_it": 4.2}, "d_band_centre_of_the_bonded_atoms_when_clean_eV": -1.46, "largest_move_of_a_slab_atom_Å": 0.23, "wavenumbers_cm-1": "63 70 85 110 125 139 143 163 173 225 265 287 307 311 317 327 340 361 377 397 400 435 471 502 561 569 581 771 809 813 819 829 853 903 921 966 978 987 1009 1011 1046 1056 1112 1248 1283 1307 1340 1342 1348 1368 1379 1409 1420 1468 2195 2416 2900 3020 3139 3149 3156 3165 3170", "poses_and_their_eV_above_it_on_the_structures_mesh": [["Ru to 3 Ru; C to 2 Ru; H to 1 Ru; C to 3 Ru (×2); O to 1 Ru (×2)", 0.0], ["Ru to 3 Ru; C to 2 Ru; H to 1 Ru; C to 1 Ru; C to 3 Ru; O to 1 Ru", 0.08], ["Ru to 3 Ru; C to 1 Ru (×5); C to 2 Ru (×2); H to 1 Ru; O to 1 Ru", 0.13]], "structure_Å": "Ru1 0.00 0.00 2.47; C2 -0.85 -0.85 4.38; H3 -1.75 -1.46 4.40; C4 0.48 -1.35 4.24; H5 0.77 -2.38 4.07; C6 1.37 -0.22 4.27; H7 2.44 -0.27 4.14; C8 0.59 0.96 4.46; H9 0.97 1.97 4.49; C10 -0.78 0.58 4.52; H11 -1.61 1.25 4.66; C12 -2.08 -0.16 1.76; H13 -2.27 -1.32 1.88; C14 -3.16 0.55 2.56; H15 -3.49 -0.03 3.44; H16 -4.16 0.67 2.01; H17 -2.86 1.56 2.85; C18 0.24 1.80 1.60; O19 0.22 2.93 2.15; C20 1.55 -0.97 1.50; O21 2.53 -1.55 2.07; Ru(s) 1.59 0.82 0.23; Ru(s) 0.19 -1.61 0.10; Ru(s) -1.21 0.79 0.16; Ru(s) -2.51 -1.55 0.03; Ru(s) 0.20 3.23 0.01; Ru(s) 2.99 -1.58 -0.01"}, "doubts": ["Some of these results are doubtful; see the notes after them."], "notes_on_the_results": {"doubts": ["In DFT 1 of its 4 starts didn't stay whole, and the lowest of those became Ru(CH3CH)Cp(CO)* + CO*, so this minimum may be a high and short-lived one, whose energy is no guide to how strongly the face binds it."]}, "run_times": ["a search for a fragment's poses with the learned potential PET-MAD (121 atoms): 473 s on 16 vCPUs (AMD EPYC).", "relaxations with a learned potential, and not DFT (121 atoms): 29 s on one shared H100.", "rev-vdW-DF2 relaxation of a slab, 5 runs (100 to 121 atoms): 82 to 793 s each on 16 vCPUs (AMD EPYC).", "rev-vdW-DF2 single point on a slab, with a search for lower electronic states, 4 runs (100 to 121 atoms): 47 to 779 s each on 16 vCPUs (AMD EPYC).", "r²SCAN+rVV10 single point on a slab, with a search for lower electronic states, 2 runs (100 to 121 atoms): 266 to 295 s each on 16 vCPUs (AMD EPYC).", "optB88-vdW single point on a slab, with a search for lower electronic states, 2 runs (100 to 121 atoms): 78 to 93 s each on 16 vCPUs (AMD EPYC).", "RPBE single point on a slab, with a search for lower electronic states, 2 runs (100 to 121 atoms): 54 to 83 s each on 16 vCPUs (AMD EPYC).", "rev-vdW-DF2 force constants of an adsorbate by finite differences in the DFT code, 4 runs (121 atoms): 942 to 1,304 s each on 16 vCPUs (AMD EPYC)."]}